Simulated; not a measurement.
{"formula": "MgS", "space_group": "F-43m", "property": "elastic stiffness", "method": {"name": "r²SCAN, from the stresses under strains of about 1% with the atoms relaxed, at 0 K", "program": "dft", "known_error": "In our tests of r²SCAN on semiconductors and insulators without moments, the bulk modulus was typically 6% from the measured one (167 crystals), and the shear modulus 4%, mostly too high (57)."}, "notes": ["The constants are the independent ones, in Voigt's notation.", "The first three moduli are a polycrystal's, as Hill's means of Reuss's and Voigt's bounds, and they give the sound speeds and the Debye temperature. The hydrostatic bulk modulus is a single crystal's, in the limit of zero pressure. The minimum conductivity is Cahill's estimate of what vibrations alone would carry in the same solid fully disordered, at high temperature, and isn't the crystal's.", "An elastically stable crystal can still have unstable vibrations.", "The remaining notes are on the crystal's structure and ground state.", "The gap in r²SCAN is typically 20 to 30% too narrow, by our tests."], "values": {"bulk_modulus_GPa": 59.8, "shear_modulus_GPa": 21.2, "young_modulus_GPa": 56.9, "poisson_ratio": 0.34, "elastically_stable": true, "elastic_constants_GPa": {"C11": 75.0, "C12": 52.1, "C44": 32.0}, "density_g_per_cm3": 2.06, "hydrostatic_bulk_modulus_GPa": 59.8, "bulk_modulus_bounds_GPa": [59.8, 59.8], "shear_modulus_bounds_GPa": [18.6, 23.8], "universal_anisotropy_index": 1.4, "bulk_over_shear_modulus": 2.82, "young_moduli_along_x_y_z_GPa": [32.3, 32.3, 32.3], "linear_compressibilities_along_x_y_z_per_TPa": [5.58, 5.58, 5.58], "longitudinal_sound_speed_km_per_s": 6.53, "transverse_sound_speed_km_per_s": 3.21, "mean_sound_speed_km_per_s": 3.6, "debye_temperature_K": 379, "minimum_lattice_thermal_conductivity_W_per_m_K": 0.9}, "measured": ["Measured on MgS (Fm-3m): bulk modulus 78.9 GPa.", "Measured on MgS (Fm-3m): bulk modulus 78.9 GPa (powder, high-pressure equation of state).", "Measured on MgS (Fm-3m): density 2.68 g/cm³ (pycnometry)."], "structure": {"cell": {"a": 5.663}, "sites": [["Mg", "4a", 0, 0, 0], ["S", "4c", 0.25, 0.25, 0.25]], "relaxed_in": "r²SCAN", "starting_structure": "a calculated one from the Open Quantum Materials Database"}, "ground_state": {"method": "r²SCAN", "program": "dft", "energy_above_hull_meV_per_atom": 31, "magnetic_order": "none"}, "notes_on_the_results": {"notes": ["The remaining notes are on the crystal's structure and ground state.", "The crystal lies 31 meV per atom above another structure of this formula, a measured one (COD 9008672) in space group Fm-3m."]}, "run_times": {"this_property": ["r²SCAN relaxation in a fixed cell for the elastic constants, 2 runs (2 atoms, 7×7×7 k-mesh, 3 steps): 4 s each on 4 vCPUs (AMD EPYC)."]}}